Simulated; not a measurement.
{"step": "MoCp2* → Mo(cyclo[CCHCHCHCH])(Cp)* + H*", "abbreviations": {"Cp": "cyclopentadienyl, C5H5"}, "face": "Mo₅Si₃(110)", "about": "Part of a network of reactions for the thermal atomic layer deposition of Mo5Si3 on itself. The slab was cut from the crystal at rev-vdW-DF2's lattice (a = 9.661, c = 4.905 Å), and is 6.8 Å thick, with its lowest 39% of atoms held and Si outermost. In rev-vdW-DF2 it had the lowest surface energy of 18 endings of 3 low-index faces that aren't polar, each in its smallest cell, at chemical potentials midway between those of the film's equilibria with its two neighbouring solids. In rev-vdW-DF2's tests of this slab with Cl, CO and an adatom, a finer k-mesh than the energies' moved an energy of adsorption by up to 0.01 eV (0.7%), a wider cell (where the site was the same) by 0.010 eV (0.5%), and more held layers by 0.11 eV (5.8%), where the percentages are of those energies' mean size.", "method": "Plane-wave PAW DFT in our DFT code. rev-vdW-DF2 made the structures and vibrations, from starts that learned potentials proposed, and r²SCAN+rVV10, optB88-vdW and RPBE are single points on those structures. optB88-vdW is close kin to rev-vdW-DF2, so their agreement shows little, and RPBE has no dispersion, so it binds large fragments too weakly. A star marks what is adsorbed. Each fragment is alone in its cell on a clean face, where a film that grows is crowded and rough. Energies are electronic, with no zero-point energy unless they say so. The slab is Mo50Si40, with its lowest 35 atoms held, in a cell of 1.68 nm² by 25 Å, with a dipole correction. Its k-mesh is 2×2 shifted for structures and 3×3 shifted for energies, which are extrapolated from a Gaussian smearing of 0.2 eV. Each energy had a search for lower electronic states. rev-vdW-DF2's also tested for a magnet, and the other methods have spin only where it found one. Wavenumbers are with the slab held still, so by the reduced mass the stretch of a bond to one of its atoms is too low, by up to about half where that atom is much the lighter. Reactants and products are each at their lowest found, and apart, from runs that aren't among those timed here. Atoms count as bonded within 1.22 times the sum of their covalent radii plus 0.1 Å, and hollows of different stacking aren't told apart.", "search": "The learned potential PET-MAD began 18 scans and 40 guesses with the bonds half made, and refined the lowest, which it also tried at 24 other places. Another learned potential climbed from 32 copies of the lowest tops. DFT tried 3 of the lowest paths, and a lower one may exist. Moves between sites and conformers are taken to be faster than the step. One calculator jumped between all these structures, which is the likely cause of any warning on its trajectory's energy.", "known_errors": ["Against 15 barriers of small molecules on Ru, Rh, Ir and NiAl, derived from measurements (three are those of functionals that match molecular beams, one of them RPBE), the mean absolute error was 0.41 eV (46% of the mean size) in rev-vdW-DF2, 0.50 (55%) in r²SCAN+rVV10, 0.35 (39%) in optB88-vdW and 0.16 (18%) in RPBE. On average rev-vdW-DF2 put the 7 from the gas 0.56 eV (77%) too low, the 5 splittings on the surface 0.29 eV (31%) too low and the 3 recombinations 0.28 eV (22%) too high. In rev-vdW-DF2, 29 differences between them of over 0.2 eV (0.87 on average) were 58% off, and 86% had the right sign. So rev-vdW-DF2 missed our pass mark (0.2 eV and 25%, with differences under 50% off and 85% right in sign). RPBE met it. Trends between faces are barely tested. No measured case had a halogen, a precursor or a large ligand, or was on Mo or a silicide.", "In all 26 whole reactions that were checked against tabulated enthalpies (of metal halides, carbonyls and RuO₄), all four methods put the way from the gaseous precursor to the film too far uphill, by a mean 1.6 to 1.9 eV a molecule (47% to 57% of the mean size). Their spread doesn't show this error, and how it's shared among the steps is unknown.", "A random 162 steps were searched again on PET-MAD alone, about three times as hard and from another seed. In rev-vdW-DF2 its top was over 0.1 eV lower (about 14% of a typical barrier) in 24, and that much higher in 11. Only 10 of the lower ones were converged saddles that lead to the products, and those were at most 0.5 eV lower.", "As a test of the program alone, VASP made r²SCAN+rVV10 single points on the same structures for 1099 steps of smaller fragments without spin. Its barriers differed from our DFT code's by a mean 0.004 eV (0.6% of their mean size), and by at most 0.03."], "outcome": "The top is a saddle that was converged on DFT's forces, with a negative curvature along its mode. DFT relaxations from its two sides gave the structures before and after it. Those could stop at 0.05 eV/Å, so either may be a shelf and no true minimum.", "top_above_the_reactants_eV": {"rev-vdW-DF2": 0.3, "r²SCAN+rVV10": 0.35, "optB88-vdW": 0.29, "RPBE": 0.29, "range": "0.06 eV, 20% of their mean size (0.06 eV without RPBE)"}, "reaction_energy_eV": {"rev-vdW-DF2": -0.77, "r²SCAN+rVV10": -0.81, "optB88-vdW": -0.79, "RPBE": -0.78, "range": "0.04 eV, 5% of their mean size (0.04 eV without RPBE)", "signs": "agree"}, "rates": {"about": "By transition-state theory, at kT/h over the highest in free energy of the top and the two sides, with no tunnelling, diffusion or count of equivalent paths. Where two fragments meet, a constant is per site, and is to be multiplied by both coverages. The adsorbate's atoms vibrate harmonically on a rigid slab, with imaginary modes and those under 50 cm⁻¹ raised to that, which understates the entropy of what is loosely bound.", "°C": [200, 300, 400], "forward": {"rev-vdW-DF2_zero_point_change_to_the_top_eV": -0.1, "rev-vdW-DF2_prefactor_over_the_top_at_300_°C_per_s": "1.0e+13", "log10_rate_constant_per_s": {"rev-vdW-DF2": [10.9, 11.3, 11.6], "r²SCAN+rVV10": [10.3, 10.9, 11.2], "optB88-vdW": [10.9, 11.4, 11.7], "RPBE": [10.9, 11.3, 11.6], "range": [0.6, 0.5, 0.5], "range_without_RPBE": [0.6, 0.5, 0.5]}}, "backward": {"rev-vdW-DF2_zero_point_change_to_the_top_eV": -0.04, "rev-vdW-DF2_prefactor_over_the_top_at_300_°C_per_s": "6.9e+12", "log10_rate_constant_per_s": {"rev-vdW-DF2": [1.9, 3.8, 5.2], "r²SCAN+rVV10": [0.9, 3.0, 4.5], "optB88-vdW": [1.7, 3.7, 5.1], "RPBE": [1.8, 3.8, 5.1], "range": [1.0, 0.8, 0.7], "range_without_RPBE": [1.0, 0.8, 0.7]}}}, "in_rev-vdW-DF2": {"apart": {"MoCp2*": "Mo to 1 Mo and 2 Si; C to 2 Mo; H to 1 Mo", "Mo(cyclo[CCHCHCHCH])(Cp)*": "Mo to 1 Mo and 2 Si; C to 2 Mo", "H*": "H to 2 Mo"}, "along_the_path": {"before": {"eV_against_the_top_on_the_structures_mesh": -0.29, "parting_C12–H13_Å": 1.19, "bonded": "Mo to 1 Mo and 2 Si; C to 2 Mo; H to 1 Mo"}, "top": {"eV_against_the_top_on_the_structures_mesh": 0.0, "parting_C12–H13_Å": 1.65, "bonded": "Mo to 1 Mo and 2 Si; C to 1 Mo; H to 1 Mo"}, "after": {"eV_against_the_top_on_the_structures_mesh": -0.25, "parting_C12–H13_Å": 2.31, "bonded": "Mo to 2 Si; C to 1 Mo; H to 1 Mo"}}, "at_the_top": {"bonds_to_the_slab_Å": {"Mo1–Si(s)": [2.54, 2.54], "Mo1–Mo(s)": [3.37], "C12–Mo(s)": [2.13], "H13–Mo(s)": [1.76]}, "own_bonds_Å": {"Mo1–C2": 2.3, "Mo1–C4": 2.36, "C2–C4": 1.43, "Mo1–C6": 2.36, "C4–C6": 1.42, "Mo1–C8": 2.3, "C6–C8": 1.43, "Mo1–C10": 2.28, "C2–C10": 1.43, "C8–C10": 1.43, "Mo1–C12": 2.47, "Mo1–C14": 2.34, "C12–C14": 1.47, "Mo1–C16": 2.33, "C14–C16": 1.41, "Mo1–C18": 2.33, "C16–C18": 1.43, "Mo1–C20": 2.33, "C12–C20": 1.47, "C18–C20": 1.41}, "bader_charge_e": -0.14, "bader_charges_e": {"Mo1": 0.95, "C2": -0.13, "C4": -0.12, "C6": -0.12, "C8": -0.13, "C10": -0.13, "C12": -0.33, "C14": -0.14, "C16": -0.12, "C18": -0.12, "C20": -0.14}, "work_function_eV": {"clean": 4.94, "with_it": 3.79}, "d_band_centre_of_the_bonded_atoms_when_clean_eV": -0.32, "largest_move_of_a_slab_atom_Å": 0.17, "wavenumbers_cm-1": "506i 54 64 67 88 125 173 188 198 246 324 337 352 362 374 392 465 583 585 588 617 787 789 801 804 817 817 819 819 855 865 889 901 913 981 984 997 1034 1044 1044 1048 1096 1103 1129 1240 1254 1340 1346 1357 1383 1399 1403 1411 1594 3099 3106 3107 3108 3121 3132 3137 3146 3154", "structure_Å": "Mo1 0.00 0.00 2.15; C2 -1.69 0.65 3.58; H3 -2.51 -0.01 3.85; C4 -1.70 1.60 2.51; H5 -2.54 1.80 1.85; C6 -0.46 2.29 2.51; H7 -0.19 3.11 1.84; C8 0.35 1.78 3.57; H9 1.34 2.12 3.84; C10 -0.43 0.79 4.25; H11 -0.12 0.23 5.13; C12 1.09 -1.95 1.10; H13 1.87 -3.38 0.87; C14 2.00 -1.20 1.98; H15 2.94 -0.76 1.67; C16 1.54 -1.30 3.31; H17 2.05 -0.89 4.19; C18 0.29 -1.99 3.31; H19 -0.32 -2.20 4.19; C20 -0.03 -2.33 1.98; H21 -0.91 -2.89 1.67; Mo(s) 0.71 -1.27 -0.89; Si(s) -1.44 -0.08 0.07; Si(s) 0.83 1.18 0.07; Mo(s) 2.04 -3.68 -0.86"}}, "notes": ["Whatever has over nine atoms other than H is in a wider cell than the rest. Each energy is taken against its own cell's clean slab."], "run_times": ["a search for a fragment's poses with the learned potential PET-MAD (111 atoms): 1,624 s on 16 vCPUs (Intel Xeon).", "a search for a step's saddles with the learned potential PET-MAD (111 atoms): 1,270 s on 16 vCPUs (Intel Xeon).", "rev-vdW-DF2 search for a saddle and its ends in our DFT code, with the learned potential PET-MAD choosing the steps, 2 runs (111 atoms): 857 to 1,913 s each on 16 vCPUs (Intel Xeon).", "rev-vdW-DF2 relaxation of a slab in our DFT code (90 atoms): 49 s on 16 vCPUs (AMD EPYC).", "rev-vdW-DF2 single point on a slab in our DFT code, with a search for lower electronic states, 3 runs (90 to 111 atoms): 79 to 846 s each on 16 vCPUs (AMD EPYC, Intel Xeon).", "r²SCAN+rVV10 single point on a slab in our DFT code, with a search for lower electronic states, 2 runs (90 to 111 atoms): 182 to 203 s each on 16 vCPUs (AMD EPYC).", "optB88-vdW single point on a slab in our DFT code, with a search for lower electronic states, 2 runs (90 to 111 atoms): 113 to 248 s each on 16 vCPUs (Intel Xeon).", "RPBE single point on a slab in our DFT code, with a search for lower electronic states, 2 runs (90 to 111 atoms): 73 to 86 s each on 16 vCPUs (AMD EPYC).", "searches for saddles and their ends with a learned potential, and not DFT (111 atoms): 23 s on one shared H100.", "rev-vdW-DF2 force constants of an adsorbate by finite differences in our DFT code, 4 runs (111 atoms): 633 to 1,355 s each on 16 vCPUs (AMD EPYC, Intel Xeon)."]}